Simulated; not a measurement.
{"film": "amorphous In–Ga–Zn oxide (In:Ga:Zn = 2:1:3)", "defect": "one added H", "method": "Plane-wave PAW DFT in VASP 6.6.1, with the potentials In_d, Ga_d_GW, Zn, O and H, at 450 eV, in a periodic amorphous cell of about 72 metal atoms, made self-consistent at the one k-point (¼, ¼, ¼). Each run begins with a rough one in PBEsol, which in a charged cell gives a BRMIX warning, as it starts from neutral atoms. Every run is a single point at a structure that r²SCAN relaxed in our DFT code, in a cell that a learned potential had quenched. A defect's structure is a minimum from a search about one site. It needn't be the lowest there, nor its charge the stable one. The cell has one defect for about 100 O, and a uniform background cancels any charge. Its O are matched to the perfect film's by the least movement, which also names any vacant site, and a distance from the defect is from the nearest of that site and its H. The O K edge is the absorption of X-rays by one O's 1s electron, in the dipole approximation, as the mean of three polarisations. The cell is made self-consistent, without spin, with a whole 1s electron or half of one taken from that O and from the cell, in the meta-GGA r²SCAN or LAK. With that density held, the empty levels are found at four special k-points. A line's energy is its level, plus the cost in total energy of the whole hole in the same functional, plus one constant for each method, which puts crystalline ZnO's highest peak at 537.6 eV, the median of seven published spectra, which span 1.1 eV. Lines are Gaussians, 1 eV wide at half height, and there are no vibrations or excitations of a second electron. Everything is for 528 to 548 eV. The edge is where the cross-section first reaches 0.25 Mb, the mean energy is weighted by it, and a peak is a maximum that stands out by 3% of the highest. An initial-state shift is the depth of r²SCAN's 1s level with no hole, less the mean in the perfect cell. For that, the levels of the half of the atoms that lie furthest from the defect are aligned with the perfect cell's. The O is the hydroxyl's, or at a vacancy the one within 4 Å whose level the vacancy changes most, up or down. It's compared with the O at the same site of the perfect film. A film's spectrum would be the mean over all its O. The initial-state shifts aren't corrected for the charged defect's periodic images or background. In, Ga and Zn count as bonded to O within 2.65, 2.35 and 2.5 Å, and to H within 2.45, 2.2 and 2.25, and H to O within 1.3.", "film's_making": "The film is modelled by 7 cubic, periodic and stoichiometric cells of 162 atoms, with no surface and no hydrogen of their own. A learned potential cooled each from a melt, at 10 K/ps from 1,900 to 700 K, at no pressure. 3 more of this film's cells were dropped for beginning to crystallise. r²SCAN relaxed the cells to zero pressure, though a cube keeps a shear stress of about 1 GPa, and aged them: it put a vacancy (neutral, and +2) or a proton at each O, or a hydride beside each metal atom, relaxed, undid that and relaxed again, and kept any form that was over 0.04 eV lower with no O–O or metal–metal bond. A wider search can still find lower ones. A sputtered or ALD film isn't made so, and its structure may differ.", "known_errors": "At three sites in r²SCAN with a whole hole, a 3×3×3 mesh in place of the four k-points changed the cross-section by 1% on average, and moved the edge and peaks by at most 0.1 eV, though a faint peak can come or go. No larger cell was tried, and no second code has repeated a spectrum.", "lab_check": "Six measured peaks of crystalline β-Ga₂O₃, In₂O₃ and Mg(OH)₂ were compared with our nearest ones. On the scale that we had fixed beforehand, from the highest peaks of ZnO and MgO, r²SCAN's with a whole hole were 1.0 eV off on average, or 30% of the peaks' spacing, which misses our bar of 15%. That matched different peaks of MgO, so after seeing the spectra we set the scale here on ZnO alone. On it the miss is 0.5 eV (15%) with a whole hole in either functional, which is no fresh test. Half a hole does as well on the oxides, but gives no separate first peak in the hydroxide. The heights weren't checked, and we found no measured spectrum of a film like these or of a defect.", "series": "O K edges: added H atoms in amorphous In–Ga–Zn oxide (In:Ga:Zn = 2:1:3)", "cell": {"name": "cell 6, site 148", "atoms_with_no_defect": "In24 Ga12 Zn36 O90", "side_Å": 12.56, "film's_density_g/cm³": 6.06}, "charge": "+1", "hydrogen_is": "a hydroxyl", "atoms_within_4_Å_of_the_defect_or_described_below,_by_their_numbers_in_this_cell,_xyz_in_Å": "H 162: 0.00 0.00 0.00; O 84: -0.96 0.12 -0.22; O 103: 1.54 -0.64 0.43; Ga 31: 0.79 -2.16 1.18; In 16: -1.40 -1.47 -1.60; O 147: 0.75 -1.19 -2.21; In 6: -1.44 2.09 -0.99; O 148: 0.46 1.97 -2.04; O 97: -0.70 -2.84 0.29; In 3: -2.95 -0.34 1.03; In 1: 2.61 0.67 1.74; O 126: 0.90 1.42 2.81; O 133: -2.01 0.78 2.47; In 7: 2.84 -1.19 -1.27; Zn 57: 0.63 0.40 -3.25; O 113: 0.05 -1.85 2.85; O 130: -0.55 3.39 0.30; O 112: -3.36 1.34 -0.34; In 2: 2.33 2.53 -1.17; O 110: -3.28 -1.53 -0.67; Zn 68: -0.19 2.97 2.18; In 21: -0.47 0.05 3.66; O 75: 3.42 0.76 -1.59; O 90: 2.74 2.60 0.91", "about_this_form": ["The film doesn't go back once this defect is undone, so its changes include a lasting rearrangement."], "O": "atom 84", "is": "a hydroxyl's O", "neighbours_(and_how_many_O_each_metal_has)": "In at 2.15 Å (6 O), In at 2.17 Å (5 O), In at 2.40 Å (6 O); H at 0.994 Å", "from_the_defect_Å": 0.99, "in_the_perfect_film": "Zn at 1.96 Å (4 O), In at 2.07 Å (5 O), In at 2.16 Å (5 O), In at 2.37 Å (6 O)", "moved_from_there_Å": 0.37, "initial-state_shift_in_r²SCAN_eV": 0.64, "of_which_the_change_from_the_perfect_film_eV": 0.45, "absorption_in_the_perfect_film": {"cross-section_in_Mb_at_every_0.5_eV_from_528_eV": {"r²SCAN, whole hole": "0.00 0.00 0.00 0.00 0.01 0.05 0.14 0.30 0.55 0.76 0.82 0.70 0.60 0.62 0.69 0.69 0.66 0.67 0.72 0.78 0.84 0.83 0.72 0.61 0.57 0.54 0.51 0.47 0.45 0.43 0.38 0.35 0.35 0.38 0.37 0.35 0.35 0.34 0.30 0.28 0.29", "r²SCAN, half a hole": "0.00 0.00 0.00 0.00 0.02 0.08 0.19 0.37 0.62 0.87 0.83 0.66 0.65 0.77 0.80 0.72 0.68 0.73 0.80 0.87 0.96 0.94 0.89 0.86 0.78 0.71 0.65 0.62 0.59 0.52 0.45 0.43 0.45 0.44 0.43 0.43 0.42 0.38 0.33 0.32 0.33", "LAK, whole hole": "0.00 0.00 0.00 0.00 0.01 0.06 0.16 0.32 0.55 0.74 0.79 0.67 0.60 0.63 0.68 0.66 0.63 0.66 0.69 0.73 0.79 0.77 0.68 0.59 0.55 0.54 0.50 0.46 0.44 0.42 0.38 0.34 0.35 0.38 0.36 0.34 0.34 0.33 0.30 0.29 0.29"}, "peaks_in_eV_(and_Mb)": {"r²SCAN, whole hole": "532.9 (0.83), 535.2 (0.70), 538.2 (0.85), 544.5 (0.38)", "r²SCAN, half a hole": "532.7 (0.89), 534.8 (0.81), 538.1 (0.97)", "LAK, whole hole": "532.8 (0.80), 535.1 (0.68), 538.1 (0.79), 544.5 (0.38)"}, "edge_eV": {"r²SCAN, whole hole": 531.36, "r²SCAN, half a hole": 531.2, "LAK, whole hole": 531.31}, "mean_energy_eV": {"r²SCAN, whole hole": 538.42, "r²SCAN, half a hole": 538.56, "LAK, whole hole": 538.4}}, "absorption_with_the_defect": {"cross-section_in_Mb_at_every_0.5_eV_from_528_eV": {"r²SCAN, whole hole": "0.00 0.00 0.00 0.00 0.00 0.00 0.00 0.01 0.02 0.07 0.16 0.33 0.57 0.70 0.63 0.62 0.74 0.79 0.78 0.79 0.90 1.11 1.27 1.31 1.13 0.92 0.76 0.66 0.64 0.59 0.49 0.41 0.36 0.34 0.33 0.32 0.32 0.34 0.35 0.34 0.34", "r²SCAN, half a hole": "0.00 0.00 0.00 0.00 0.00 0.00 0.00 0.02 0.05 0.11 0.22 0.38 0.58 0.61 0.57 0.66 0.68 0.61 0.57 0.58 0.64 0.76 0.88 1.10 1.36 1.49 1.34 1.11 1.03 0.90 0.73 0.60 0.51 0.46 0.43 0.41 0.41 0.41 0.41 0.41 0.42", "LAK, whole hole": "0.00 0.00 0.00 0.00 0.00 0.00 0.00 0.00 0.02 0.06 0.14 0.28 0.50 0.69 0.68 0.67 0.79 0.84 0.79 0.79 0.88 1.08 1.22 1.21 1.05 0.86 0.74 0.65 0.63 0.59 0.51 0.43 0.37 0.34 0.32 0.32 0.32 0.33 0.34 0.33 0.34"}, "peaks_in_eV_(and_Mb)": {"r²SCAN, whole hole": "534.5 (0.70), 539.3 (1.32)", "r²SCAN, half a hole": "534.3 (0.62), 535.8 (0.69), 540.5 (1.50)", "LAK, whole hole": "534.7 (0.71), 536.4 (0.84), 539.2 (1.23)"}, "edge_eV": {"r²SCAN, whole hole": 533.29, "r²SCAN, half a hole": 533.12, "LAK, whole hole": 533.41}, "mean_energy_eV": {"r²SCAN, whole hole": 539.59, "r²SCAN, half a hole": 540.18, "LAK, whole hole": 539.6}}, "change_from_the_perfect_film_eV": {"edge": {"r²SCAN, whole hole": 1.93, "r²SCAN, half a hole": 1.92, "LAK, whole hole": 2.09}, "mean energy": {"r²SCAN, whole hole": 1.17, "r²SCAN, half a hole": 1.62, "LAK, whole hole": 1.2}}, "run_times": ["r²SCAN ground state, with core levels and field gradients, in VASP, 2 runs (162 to 163 atoms): 612 to 694 s each on 16 vCPUs (AMD EPYC, Intel Xeon).", "r²SCAN single point with a core hole, and its absorption at that density, in VASP, 2 runs (162 to 163 atoms): 2,303 to 2,935 s each on 16 vCPUs (AMD EPYC).", "r²SCAN single point with half a core hole, and its absorption at that density, in VASP, 2 runs (162 to 163 atoms): 2,207 to 2,618 s each on 16 vCPUs (AMD EPYC).", "LAK single point with a core hole, and its absorption at that density, in VASP, 2 runs (162 to 163 atoms): 1,283 to 2,708 s each on 16 vCPUs (AMD EPYC).", "LAK ground state, with core levels and field gradients, in VASP, 2 runs (162 to 163 atoms): 703 to 789 s each on 16 vCPUs (AMD EPYC, Intel Xeon)."]}